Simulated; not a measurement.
{"material": "Fm-3m Pb(111) on P6₃/mmc Ru₂B₃(10-10)", "family": "joints between two conductors", "design": {"substrate": "Ru2B3", "film": "Pb", "fit": 1}, "method": "One abrupt interface between two stoichiometric slabs in vacuum, at 0 K, with the film strained to the substrate. Indices are on the axes of each space group's standard setting. Each crystal was relaxed beforehand in r²SCAN+rVV10 in VASP. The learned potential PET-MAD ranked its faces and endings, and with D3 chose the arrangement, and but for magnetic metals and some other magnets set the film's thinning and inner displacements and each slab's far face, which DFT holds as they are. r²SCAN+rVV10 in our DFT code (PAW, 480 eV, dipole correction) relaxed up to 6 Å on each side of the interface, and the same atoms of each slab alone, for up to three pairs of endings. The values are those of the pair with the highest work of separation less the cost of its two cuts, which is the potential's less what the bare slabs gain in DFT.", "check_against_measurements": {"summary": "The works were compared with published values for 30 pairs. The 6 pairs of solid elements, whose values rest on estimated surface energies, were 0.27 J/m² off (root mean square), but the 24 of a metal on a carbide, nitride or boride, mostly measured as liquid drops and then raised by 28% (the median by which the solid metals' calculated surface energies exceed their liquids' measured surface tensions), were 1.3 J/m² too high on average, and their differences hardly beat predicting none (1.15 against 1.26 J/m²). The work functions of 41 faces, nearly all of elements, were 0.31 eV off, and 0.11 eV too low on average. Works between other compounds, and the distance, are unchecked. About a fifth of the library was added after this comparison: most of its magnets, ordered alloys and semimetals, every crystal of over 24 atoms, and those with Pr, Nd or a noble gas.", "properties": {"work of separation": {"bar": "missed, with an error in a change of 1.18 J/m², against a bar of 0.45 and 1.44 for predicting no change", "least_change_taken_as_resolved": "1.45 J/m²"}, "contact potential": {"bar": "missed, with an error in a change of 0.41 eV, against a bar of 0.30 and 0.82 for predicting no change", "least_change_taken_as_resolved": "0.45 eV"}}}, "warnings": ["Nothing tests how far the two crystals would react in time, or whether this interface could be grown. Other faces, endings or oxygen contents can give very different values."], "substrate": {"formula": "Ru2B3", "space_group": "P6_3/mmc", "lattice_lengths_A": [2.907, 2.907, 12.76], "face": "(10-10)", "cells_in_the_ending": 1, "outer_planes_before_relaxing": "Ru₂B₃, Ru₂B₃ at 0.8 Å, Ru₂B₃ at 2.5 Å", "on_the_relaxed_bare_face": "each element's outermost atom lies at a depth of 0.0 Å for B and 0.0 Å for Ru", "bare_work_function_eV": 5.09}, "film": {"formula": "Pb", "space_group": "Fm-3m", "lattice_lengths_A": [4.963, 4.963, 4.963], "face": "(111)", "cells_in_the_ending": 1, "outer_planes_before_relaxing": "Pb, Pb at 2.9 Å", "note": "The lattice lengths are the unstrained crystal's, and the bare levels the strained film's.", "bare_work_function_eV": 3.71}, "fit": "7 cells of Pb(111) on 2 of Ru₂B₃(10-10), with [1-21] along [1-210], in 74.2 Å² and 135 atoms; the film is strained by +3.9% and −4.3% in the plane and +0.6% along its normal", "values": {"work_of_separation_J_per_m2": 2.09, "shortest_distance_across_A": 2.65, "contact_potential_eV": -1.39}, "standard_errors": {}, "definitions": {"work_of_separation_J_per_m2": "The energy to part the interface into two relaxed slabs, with the film still strained.", "shortest_distance_across_A": "The shortest distance between an atom of the substrate and one of the film.", "contact_potential_eV": "The film's work function less the substrate's, on the bare faces that join."}, "search": ["the learned potential PET-MAD, with D3's dispersion, relaxed 32 placings, and has a work of separation of 2.11 J/m² for this one", "Ru₂B₃ ends, before relaxing and in one cell of its face, in Ru₂B₃, Ru₂B₃ at 0.8 Å, Ru₂B₃ at 2.5 Å"], "other_endings": [], "bonding": "shortest distance across 2.65 Å (Pb–B, the film's atom first); contacts within 1.17 times their covalent radii and 0.7 Å of both atoms' shortest: Pb–B 10.8 per nm² at 2.65–2.68 Å, Pb–Ru 21.6 per nm² at 2.91–3.32 Å", "structure": {"cell_A": [[-5.814, 0.0, 0.0], [-2.907, -12.76, 0.0], [0.0, 0.0, 38.4]], "symbols": "Ru Ru B B B Ru Ru B B B Ru Ru B B B Ru Ru B B B Ru Ru B B B Ru Ru B B B Ru Ru B B B Ru Ru B B B Ru Ru B B B Ru Ru B B B Ru Ru B B B Ru Ru B B B Ru Ru B B B Ru Ru B B B Ru Ru B B B Ru Ru B B B Ru Ru B B B Ru Ru B B B Ru Ru B B B Ru Ru B B B Pb Pb Pb Pb Pb Pb Pb Pb Pb Pb Pb Pb Pb Pb Pb Pb Pb Pb Pb Pb Pb Pb Pb Pb Pb Pb Pb Pb Pb Pb Pb Pb Pb Pb Pb", "substrate_atoms": 100, "positions_from_the_learned_potential_A": [[-2.91, -8.13, 6.91], [-2.91, -11.01, 6.91], [-2.9, -3.19, 6.9], [-2.91, -0.37, 6.88], [-2.91, -6.01, 6.88], [-4.36, -4.58, 7.59], [-4.36, -1.8, 7.6], [-4.36, -9.57, 7.45], [-4.36, -12.41, 7.53], [-4.36, -6.73, 7.53], [-4.36, -8.16, 9.29], [-4.36, -10.98, 9.29], [-4.36, -3.19, 9.3], [-4.36, -0.4, 9.27], [-4.36, -5.98, 9.27], [-5.81, -4.59, 10.13], [-5.81, -1.79, 10.13], [-5.81, -9.57, 10.11], [-5.81, -12.38, 10.11], [-5.81, -6.76, 10.11], [-2.91, -8.17, 11.79], [-2.91, -10.97, 11.79], [-2.91, -3.19, 11.79], [-2.91, -0.39, 11.79], [-2.91, -5.99, 11.79], [-4.36, -4.59, 12.63], [-4.36, -1.79, 12.63], [-4.36, -9.57, 12.63], [-4.36, -12.37, 12.63], [-4.36, -6.77, 12.63], [-4.36, -8.17, 14.29], [-4.36, -10.97, 14.29], [-4.37, -3.19, 14.31], [-4.36, -0.39, 14.31], [-4.36, -5.99, 14.31], [-5.81, -4.59, 15.14], [-5.81, -1.79, 15.14], [-5.81, -9.58, 15.13], [-5.81, -12.37, 15.13], [-5.81, -6.77, 15.15], [-2.91, -8.17, 16.83], [-2.9, -10.94, 16.83], [-2.9, -3.19, 16.87], [-2.91, -0.4, 16.81], [-2.91, -5.98, 16.82], [-4.35, -4.64, 17.66], [-4.35, -1.74, 17.66], [-4.36, -9.57, 17.68], [-4.35, -12.37, 17.51], [-4.37, -6.77, 17.52], [-5.81, -8.13, 6.91], [-5.81, -11.01, 6.91], [-5.81, -3.19, 6.9], [-5.81, -0.37, 6.88], [-5.81, -6.01, 6.88], [-1.45, -4.58, 7.59], [-1.45, -1.8, 7.6], [-7.27, -9.57, 7.45], [-7.27, -12.41, 7.53], [-7.27, -6.73, 7.53], [-7.27, -8.16, 9.29], [-7.27, -10.98, 9.29], [-1.45, -3.19, 9.3], [-1.45, -0.4, 9.27], [-1.45, -5.98, 9.27], [-2.91, -4.59, 10.13], [-2.91, -1.79, 10.13], [-2.91, -9.57, 10.11], [-2.91, -12.38, 10.11], [-2.91, -6.76, 10.11], [-5.81, -8.17, 11.79], [-5.81, -10.97, 11.79], [-5.81, -3.19, 11.79], [-5.81, -0.39, 11.79], [-5.81, -5.99, 11.79], [-1.45, -4.59, 12.63], [-1.45, -1.79, 12.63], [-7.27, -9.57, 12.63], [-7.27, -12.37, 12.63], [-7.27, -6.77, 12.63], [-7.27, -8.17, 14.29], [-7.27, -10.97, 14.29], [-1.44, -3.19, 14.31], [-1.45, -0.39, 14.31], [-1.45, -5.99, 14.31], [-2.91, -4.59, 15.12], [-2.91, -1.79, 15.12], [-2.91, -9.56, 15.13], [-2.91, -12.37, 15.14], [-2.91, -6.77, 15.14], [-5.81, -8.2, 16.83], [-5.81, -10.97, 16.83], [-5.81, -3.19, 16.91], [-5.81, -0.38, 16.86], [-5.81, -6.0, 16.86], [-1.46, -4.64, 17.66], [-1.46, -1.74, 17.66], [-7.26, -9.57, 17.68], [-7.27, -12.37, 17.52], [-7.26, -6.77, 17.51], [-3.27, -1.39, 31.52], [-1.24, -1.38, 28.76], [-2.08, -3.21, 25.82], [-2.91, -1.36, 23.06], [-5.81, -1.44, 20.14], [-6.18, -3.21, 31.52], [-4.15, -3.21, 28.76], [-4.98, -5.03, 25.82], [-5.81, -3.21, 23.04], [-2.91, -3.2, 19.86], [-6.18, -6.86, 31.52], [-4.15, -6.85, 28.76], [-4.98, -8.68, 25.82], [-5.82, -6.89, 22.97], [-2.91, -6.66, 19.73], [-3.27, -5.03, 31.52], [-1.24, -5.03, 28.76], [-2.08, -6.85, 25.82], [-2.91, -5.05, 23.05], [-5.81, -4.96, 20.14], [-6.18, -10.5, 31.52], [-4.15, -10.5, 28.76], [-4.98, -12.32, 25.82], [-5.82, -10.49, 23.03], [-2.91, -10.42, 19.75], [-3.27, -8.68, 31.52], [-7.06, -8.67, 28.76], [-7.89, -10.5, 25.82], [-2.91, -8.68, 23.03], [-5.82, -8.72, 19.76], [-3.27, -12.32, 31.52], [-7.06, -12.32, 28.76], [-4.98, -1.39, 25.82], [-2.91, -12.29, 22.96], [-5.81, -12.51, 19.72]], "relaxed_positions_A": [[-2.91, -8.13, 6.91], [-2.91, -11.01, 6.91], [-2.9, -3.19, 6.9], [-2.91, -0.37, 6.88], [-2.91, -6.01, 6.88], [-4.36, -4.58, 7.59], [-4.36, -1.8, 7.6], [-4.36, -9.57, 7.45], [-4.36, -12.41, 7.53], [-4.36, -6.73, 7.53], [-4.36, -8.16, 9.29], [-4.36, -10.98, 9.29], [-4.36, -3.19, 9.3], [-4.36, -0.4, 9.27], [-4.36, -5.98, 9.27], [-5.81, -4.59, 10.13], [-5.81, -1.79, 10.13], [-5.81, -9.57, 10.11], [-5.81, -12.38, 10.11], [-5.81, -6.76, 10.11], [-2.91, -8.17, 11.79], [-2.91, -10.97, 11.79], [-2.91, -3.19, 11.79], [-2.91, -0.39, 11.79], [-2.91, -5.99, 11.79], [-4.36, -4.59, 12.63], [-4.36, -1.79, 12.63], [-4.36, -9.57, 12.63], [-4.36, -12.37, 12.63], [-4.36, -6.77, 12.63], [-4.36, -8.17, 14.29], [-4.36, -10.97, 14.29], [-4.37, -3.19, 14.31], [-4.36, -0.39, 14.3], [-4.36, -5.99, 14.3], [-5.81, -4.6, 15.14], [-5.81, -1.78, 15.15], [-5.81, -9.58, 15.13], [-5.81, -12.37, 15.13], [-5.81, -6.78, 15.15], [-2.9, -8.16, 16.82], [-2.9, -10.93, 16.83], [-2.9, -3.19, 16.86], [-2.9, -0.39, 16.81], [-2.9, -5.99, 16.81], [-4.35, -4.65, 17.62], [-4.35, -1.73, 17.62], [-4.36, -9.57, 17.7], [-4.36, -12.36, 17.55], [-4.35, -6.78, 17.55], [-5.81, -8.13, 6.91], [-5.81, -11.01, 6.91], [-5.81, -3.19, 6.9], [-5.81, -0.37, 6.88], [-5.81, -6.01, 6.88], [-1.45, -4.58, 7.59], [-1.45, -1.8, 7.6], [-7.27, -9.57, 7.45], [-7.27, -12.41, 7.53], [-7.27, -6.73, 7.53], [-7.27, -8.16, 9.29], [-7.27, -10.98, 9.29], [-1.45, -3.19, 9.3], [-1.45, -0.4, 9.27], [-1.45, -5.98, 9.27], [-2.91, -4.59, 10.13], [-2.91, -1.79, 10.13], [-2.91, -9.57, 10.11], [-2.91, -12.38, 10.11], [-2.91, -6.76, 10.11], [-5.81, -8.17, 11.79], [-5.81, -10.97, 11.79], [-5.81, -3.19, 11.79], [-5.81, -0.39, 11.79], [-5.81, -5.99, 11.79], [-1.45, -4.59, 12.63], [-1.45, -1.79, 12.63], [-7.27, -9.57, 12.63], [-7.27, -12.37, 12.63], [-7.27, -6.77, 12.63], [-7.26, -8.17, 14.29], [-7.27, -10.97, 14.29], [-1.44, -3.19, 14.31], [-1.45, -0.39, 14.3], [-1.45, -5.99, 14.3], [-2.9, -4.59, 15.12], [-2.91, -1.79, 15.12], [-2.91, -9.56, 15.12], [-2.91, -12.37, 15.15], [-2.9, -6.77, 15.13], [-5.81, -8.21, 16.83], [-5.81, -10.98, 16.82], [-5.81, -3.19, 16.89], [-5.81, -0.36, 16.87], [-5.81, -6.02, 16.87], [-1.45, -4.65, 17.63], [-1.45, -1.73, 17.63], [-7.26, -9.57, 17.7], [-7.26, -12.36, 17.55], [-7.27, -6.78, 17.54], [-3.23, -1.48, 31.5], [-1.21, -1.47, 28.74], [-2.04, -3.3, 25.8], [-2.95, -1.33, 23.02], [-5.81, -1.4, 20.12], [-6.14, -3.3, 31.5], [-4.11, -3.3, 28.74], [-4.95, -5.12, 25.8], [-5.86, -3.19, 23.0], [-2.9, -3.2, 19.82], [-6.14, -6.94, 31.5], [-4.11, -6.94, 28.74], [-4.95, -8.77, 25.8], [-5.87, -6.9, 23.01], [-2.91, -6.69, 19.79], [-3.23, -5.12, 31.5], [-1.21, -5.12, 28.74], [-2.04, -6.94, 25.8], [-2.95, -5.04, 23.01], [-5.81, -5.0, 20.13], [-6.14, -10.59, 31.5], [-4.11, -10.59, 28.74], [-4.95, -12.41, 25.8], [-5.88, -10.47, 23.05], [-2.89, -10.43, 19.75], [-3.23, -8.77, 31.5], [-7.02, -8.76, 28.74], [-7.86, -10.59, 25.8], [-2.96, -8.67, 23.06], [-5.8, -8.72, 19.76], [-3.23, -12.41, 31.5], [-7.02, -12.41, 28.74], [-4.95, -1.48, 25.8], [-2.96, -12.25, 23.0], [-5.81, -12.46, 19.78]], "largest_force_eV_per_A": 0.029}, "run_times": ["structure search with the learned potential PET-MAD and D3 (135 atoms): 190 s on 16 vCPUs (Intel Xeon).", "r²SCAN+rVV10 relaxation of a slab in our DFT code, 3 runs (35 to 135 atoms): 59 to 364 s each on 16 vCPUs (Intel Xeon).", "r²SCAN+rVV10 single point of a slab in our DFT code, 3 runs (35 to 135 atoms): 54 to 540 s each on 16 vCPUs (Intel Xeon)."]}